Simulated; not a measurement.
{"material": "amorphous Ta₅₄Ti₃₆Si₁₀ oxide", "nominal_atomic_percent": {"O": 69.42, "Si": 3.06, "Ta": 16.51, "Ti": 11.01}, "how_its_cells_were_made": "The learned potential PET-MAD-S 1.6 cooled 6 melts of about 99 atoms (starting temperature 4100 to 4400 K) at 90 to 98 K/ps, with its pressure corrected to DFT's, to 45% of their starting temperature, and then to 300 K in a few ps. VASP, in r²SCAN+rVV10 without spin, then relaxed each glass's atoms and volume at 0 K. Springs kept the hot anions from pairing. So fast a quench leaves more disorder than a real glass has, and the composition may really crystallise or unmix.", "cells": 6, "density": {"method": "The volume that VASP's r²SCAN+rVV10 gave after the learned potential's quench.", "known_error": "It was 4% from the measured density (root mean square) in 45 oxide glasses and dense films.", "g_per_cm3": 6.07}, "thermal_conductivity": {"method": "Calculated by the harmonic theory of Allen and Feldman, in r²SCAN+rVV10 without spin, by our plane-wave PAW DFT code. That relaxed each cell's atoms again at its volume, to 0.003 eV/Å, and found its force constants by perturbation theory, at 500 eV and Γ. They were interpolated to 4×4×4 wavevectors, with the long-ranged forces of the Born charges. A mode's diffusivity sums its couplings to the others by the heat flux, and we gave that sum's delta function a Gaussian's standard deviation of 1.2 to 1.3 meV, which is four spacings of the lower half of the modes. The modes have Bose–Einstein statistics, and the structure is frozen at every temperature. Anharmonicity, the long free paths of sound waves, any electrons' heat and a film's interfaces are left out.", "known_error": "It usually reads low, and it failed its check on films. For about 55 bulk oxide glasses at room temperature, it gave a median 0.8 of the measured value, and 0.65 to 1.1 for eight in ten. About a quarter of those were measured as diffusivities, which we multiplied by our own heat capacities. For 19 oxide and nitride films the median was 0.8 too, but that range was 0.5 to 1.6, and it predicted the changes between one laboratory's films no better than assuming none. In–Zn and In–Ga–Zn oxides read 0.45 to 0.75, and no oxide of Hf or Zr could be checked. Other temperatures are nearly unchecked, and the cold values can be much lower still, as Si₃N₄'s was at 100 K.", "numerical_tests": "In tests on three to fourteen oxide cells each, other k-points, a higher cutoff or HSE06 moved the value at 300 K by under 2%. Twice the atoms moved Al₂O₃'s by 2%, and SiO₂'s by −1 ± 8%. VASP's force constants, with our own sum, agreed within 3% in two cells.", "at_300_k_w_per_m_k": 0.776, "its_standard_error_over_the_cells": 0.008, "by_cell_at_300_k_w_per_m_k": {"1": 0.757, "2": 0.784, "3": 0.799, "4": 0.8, "5": 0.755, "6": 0.763}, "thermal_diffusivity_at_300_k_mm2_per_s": 0.337, "by_temperature_w_per_m_k": {"100 K": 0.367, "150 K": 0.518, "200 K": 0.63, "250 K": 0.714, "300 K": 0.776, "400 K": 0.859, "500 K": 0.908, "600 K": 0.938}}, "minimum_thermal_conductivity": {"method": "Cahill and Pohl's formula, for comparison, with the speeds of sound from Voigt's averages of VASP's r²SCAN+rVV10 elastic constants. For those a learned potential proposed how the ions follow a strain.", "known_error": "For about 75 oxides and nitrides, the value at 300 K was a median 1.0 times the measured one, and 0.7 to 1.6 for eight in ten. Such cells' Young's moduli average about a fifth under the measured ones, so the speeds are probably a tenth low.", "longitudinal_and_transverse_speeds_km_per_s": [4.69, 2.63], "at_300_k_w_per_m_k": 0.91, "at_high_temperature_w_per_m_k": 1.0}, "thermodynamics": {"method": "Our harmonic sums over the same r²SCAN+rVV10 modes of our DFT code, at constant volume.", "known_error": "They weren't checked against measurements. They leave out anharmonicity, expansion, the glass transition and the configurational entropy.", "heat_capacity_j_per_g_k": {"100 K": 0.15, "150 K": 0.23, "200 K": 0.294, "250 K": 0.343, "300 K": 0.38, "400 K": 0.429, "500 K": 0.459, "600 K": 0.478}, "vibrational_entropy_at_300_k_j_per_k_and_mole_of_atoms": 18.4, "zero_point_energy_mev_per_atom": 76.1}, "vibrations": {"method": "Our sums over the same harmonic r²SCAN+rVV10 modes and Allen–Feldman diffusivities of our DFT code, with the cells pooled. A participation ratio is 1 where all atoms share a mode's energy equally.", "known_error": "They weren't checked against measurements. In four cells of various glasses, VASP's wavenumbers agreed within about 5 cm⁻¹ (root mean square). So small a cell describes the lowest band poorly, and overstates a localised mode's participation ratio.", "columns": ["per cent of the modes", "their mean diffusivity in mm²/s", "per cent of the conductivity at 300 K", "their mean participation ratio at Γ", "per cent of the infrared intensity at Γ, by the Born charges of every cell"], "by_wavenumber_per_cm": {"0 to 100": [8.5, 0.54, 18.8, 0.21, 0.6], "100 to 200": [15.8, 0.371, 23.2, 0.37, 4.3], "200 to 300": [16.2, 0.338, 20.1, 0.42, 11.7], "300 to 400": [14.5, 0.308, 14.7, 0.41, 14.2], "400 to 500": [12.6, 0.245, 8.8, 0.33, 15.0], "500 to 600": [9.7, 0.234, 5.4, 0.25, 17.2], "600 to 700": [8.7, 0.239, 4.1, 0.23, 18.0], "700 to 800": [4.0, 0.33, 2.1, 0.24, 6.1], "800 to 900": [4.3, 0.341, 1.8, 0.21, 6.2], "900 to 1000": [3.8, 0.246, 0.9, 0.14, 3.5], "1000 to 1100": [1.7, 0.144, 0.2, 0.06, 2.9], "1100 to 1200": [0.2, 0.047, 0.0, 0.03, 0.2]}}, "dielectric_response": {"method": "Perturbation theory in r²SCAN+rVV10 by our DFT code, on a shifted 2×2×2 mesh, with the ions' part from the harmonic modes at Γ. One soft mode can dominate that part in a cell, so these are medians over every cell.", "known_error": "These weren't themselves checked against measurements. In 356 oxide cells both constants were a median 2% above those of a method in VASP, whose static constant erred by about 25% against measured oxides. That one was 1.6 to 1.8 times too high for five of nine films with much La or Zr, and only 0.4 to 0.6 of the four highest measured constants, those of Nb₂O₅, SrTa₂O₆, LaLuO₃ and a bismuth borate.", "electronic_dielectric_constant": 4.51, "static_dielectric_constant": 20.8, "mean_born_charges_e": {"O": -2.49, "Si": 4.11, "Ta": 6.34, "Ti": 5.04}}, "run_times": ["r²SCAN+rVV10 relaxation, perturbation theory with a field and Allen–Feldman sums in our DFT code, 6 runs (98 to 102 atoms): 501 to 614 s each on 16 vCPUs (AMD EPYC)."]}